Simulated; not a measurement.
{"formula": "HfMoO4", "space_group": "I4_1/amd", "property": "refractive index and optical absorption", "method": {"name": "r²SCAN+U by independent particles, moved to HSE06's gap, without excitons, local fields, phonons or spin–orbit coupling", "program": "dft", "known_error": "We have no test on magnets, and in our tests on 54 other crystals with direct gaps over 1.2 eV, it missed the refractive index measured below the gap by 3% on average."}, "notes": ["Those differ slightly, which adds to the error of any difference between the runs, and can by itself fail a check.", "In a magnet one shift for all transitions is crude, and those within an ion's own shell, which colour many such crystals, are missing.", "The onsets share the error of HSE06's gap. In our one test on a magnet of a 4d or 5d metal HSE06's gap was about 2 eV wider than the measured one, and in 44 magnetic insulators of 3d metals it missed by 0.7 eV on average.", "Coordinates of k are in the reciprocal axes of the conventional cell.", "The remaining notes are on the crystal's structure and ground state.", "The gap in r²SCAN+U may be too narrow, but a U on Mo or W can also open a gap in a crystal that is really a metal.", "r²SCAN+U can choose the wrong magnetic order, or give one to a crystal that really has none."], "caution": "Some of these results are doubtful; see the notes after them.", "values": {"refractive_index_at_long_wavelengths": 2.4, "electronic_permittivity": 5.74, "refractive_index_at_589_nm": 2.48, "refractive_index_at_589_nm_by_polarisation": {"across c": 2.47, "along c": 2.49}, "birefringence_at_long_wavelengths": 0.013, "birefringence_at_589_nm": 0.017, "abbe_number": 24, "onset_of_direct_absorption_at_1_per_μm_eV": 3.8, "onset_above_band_gap_eV": 0.67, "onset_of_direct_absorption_at_10_per_μm_eV": 4.44, "direct_absorption_at_589_nm_per_μm": 0, "efficiency_of_an_ideal_solar_cell_0.5_μm_thick_by_direct_absorption_percent": 0.3}, "structure": {"origin_choice": 2, "cell": {"a": 5.002, "c": 10.005}, "sites": [["Hf", "4a", 0, 0.75, 0.125], ["Mo", "4b", 0, 0.25, 0.375], ["O", "16f", 0.2544, 0, 0]], "relaxed_in": "r²SCAN+U (U = 2.7 eV on Mo)", "starting_structure": "a calculated one from the Alexandria database"}, "ground_state": {"method": "r²SCAN+U", "program": "dft", "energy_above_hull_meV_per_atom": 50, "magnetic_order": "ferromagnetic"}, "notes_on_the_results": {"notes": ["Every transition is moved up by 0.30 eV, which makes the least direct gap 3.66 eV, as in HSE06. The band gap in HSE06 is 3.13 eV, and without a phonon or the flip of a spin nothing is absorbed between the two.", "The transition across r²SCAN+U's least direct gap, at the zone-boundary point k = (0.5, 0, 0.5), is weak: its Kane energy 2|p|²/m is 0.12 eV, as a mean over polarisations (0.08 across c and 0.19 along c). The first transition at that point whose mean Kane energy is 1 eV or more lies 1.30 eV higher.", "The polarisations' onsets lie close together: their spread, from where one reaches 1 per μm to where all do, is 0.08 eV.", "Up to 11 eV, the mean ε₂, smoothed, has peaks of 9.0 at 6.7 eV and 7.1 at 9.8 eV.", "Sunlight (AM1.5G) offers 1.3 mA/cm² above the band gap of 3.13 eV, of which a film 500 nm thick on a mirror, with no reflection at its front, absorbs 0.1 by direct transitions. With only the radiative loss of a perfect absorber with that gap, a film's efficiency would be 0.3%.", "HSE06 can hold up moments and open a false gap in a compound of a 4d or 5d metal that is really a metal, as many ruthenates and molybdates are.", "The remaining notes are on the crystal's structure and ground state.", "The gap depends on the magnetic order: on the k-points of the final runs in r²SCAN+U, an order with opposed spins at +1.9 meV per Mo has a gap about 0.4 eV wider than the given order's."]}, "run_times": {"this_property": ["HSE06 single point with band energies (12 atoms, 75 k-points, bands at 8 k-points, spin-polarised): 55 s on 16 vCPUs (AMD EPYC).", "PBEsol+U single point, 2 runs (12 atoms, 16 k-points, spin-polarised): 6 s each on 4 vCPUs (AMD EPYC).", "PBEsol+U search for the lowest filling of the orbitals (12 atoms, 16 k-points, spin-polarised, light settings): 4 s on 4 vCPUs (AMD EPYC).", "HSE06 single point with band energies (12 atoms, 75 k-points, bands at 8 k-points, spin-polarised): 2.6 min on 16 vCPUs (AMD EPYC).", "r²SCAN+U single point with independent-particle optics, 2 runs (12 atoms, 288 k-points, spin-polarised): 33 s (1 k-point for the optics, 38 empty bands) and 6.7 min (51 empty bands) on 4 vCPUs (AMD EPYC).", "Together these used 87 vCPU-minutes."]}}